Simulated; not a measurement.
{"formula": "TaNbSe", "space_group": "P4/nmm", "property": "orbital make-up of the electronic states", "method": {"name": "r²SCAN+rVV10, with Löwdin's projections of the states", "program": "our DFT code", "known_error": "In our tests on 61 crystals, our DFT code and VASP agreed within 0.05 eV on a centre and 1 point on a share nine times in ten, but another choice of orbitals often changes a share by 10 to 60% of itself, and typically moves a centre by 0.1 eV, or by 0.3 for an early metal's d and 0.7 for a metal's p."}, "notes": ["Our DFT code projects the states on free atoms' orbitals, made orthogonal by Löwdin's method, and our own script averages over energy, so counts and shares are approximate.", "A shell's centre is the mean energy of the middle 80% of its filled states, over all its element's atoms, and its marks are the means around their 10% and 90% points. Its count includes its share of the bonds, so a formally empty shell has one too.", "Energies are from the Fermi level, and states are counted down to −17 eV. A shell may have gaps between its marks, so its centre is a mean and needn't be a level. Weight in a distant band can pull a mark far out, and the centre too.", "Densities of states are of both spins, and are converged to about 5%, except beside narrow peaks and in dips. Those at the Fermi level are averaged over about 0.1 eV, so beside a steep edge they take in its tail.", "The rest of the states lies in shells that aren't named, such as most elements' outer s, or in no orbital, as between the atoms. Most metals' empty p shells aren't projected on, so their neighbours' counts and shares take in part of that weight.", "These states are calculated without spin–orbit coupling, which would split Se 4p and Ta 5d."], "values": {"filled_shells": {"Ta 5d": {"electrons_per_atom": 4.0, "centre_eV": -2.23, "lower_mark_eV": -4.4, "upper_mark_eV": -0.9}, "Nb 4d": {"electrons_per_atom": 4.3, "centre_eV": -2.93, "lower_mark_eV": -7.0, "upper_mark_eV": -0.7}, "Se 4p": {"electrons_per_atom": 4.3, "centre_eV": -4.89, "lower_mark_eV": -6.7, "upper_mark_eV": -2.5}}, "states_at_the_fermi_level_per_eV_per_atom": 0.57, "mean_states_per_eV_per_atom_in_ranges_from_the_fermi_level": {"−1.5 to 0 eV": 0.59, "−0.3 to 0 eV": 0.4, "0 to 0.3 eV": 0.76, "0 to 1.5 eV": 0.67}, "shares_at_the_fermi_level_percent": {"Nb 4d": 57, "Ta 5d": 28, "Se 4p": 9, "the rest": 6}, "states_at_the_fermi_level_per_eV_per_atom_of_its_element": {"Ta 5d": 0.47, "Nb 4d": 0.97, "Se 4p": 0.16}}, "structure": {"origin_choice": 2, "cell": {"a": 3.377, "c": 9.897}, "sites": [["Ta", "2c", 0.25, 0.25, 0.0775], ["Nb", "2c", 0.25, 0.25, 0.7547], ["Se", "2c", 0.25, 0.25, 0.3629]], "relaxed_in": "r²SCAN+rVV10", "starting_structure": "a calculated one from the Open Quantum Materials Database"}, "ground_state": {"method": "r²SCAN+rVV10", "program": "our DFT code", "energy_above_hull_meV_per_atom": 0, "magnetic_order": "none"}, "notes_on_the_results": {"notes": ["Within 1.5 eV of the Fermi level the density of states, per eV and atom and averaged over about 0.1 eV, is highest (1.00) at −1.05 eV. It stays above half of that from −2.48 to −0.83 eV, which reaches beyond those 1.5 eV. Within 1.5 eV of the Fermi level it is lowest (0.32) at −0.60 eV."]}, "run_times": {"this_property": ["Our DFT code, r²SCAN+rVV10 single point with density of states (6 atoms, 484 k-points, 2,527-point k-mesh for the density of states): 10 s on 16 vCPUs (AMD EPYC)."]}}